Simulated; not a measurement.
{"molecule": "GeMe2Et", "what": "The cross section and rate for the ionisation of ethyldimethylgermanium by electrons, with its polarisability, in the gas", "formula": "C4H11Ge", "ligands": {"Me": "methyl", "Et": "ethyl"}, "about": "Each species is calculated as one molecule in vacuum, in its lowest form found. Molecules are chosen to fill series, and some have never been made.", "series": ["The ions of MMe2Et, in the gas", "The ions of GeEtX2, in the gas", "The ions of GeMe2X, in the gas", "The ions of GeMeₙEt, in the gas", "The ions of GeMe₃₋ₙEtₙ, in the gas"], "method": {"structure": "The lowest form found of the neutral, a doublet, from starts that the learned potential OrbMol-v2 proposed. It was relaxed in ωB97X-D3(BJ), in PySCF.", "cross_section": "The binary-encounter-Bethe (BEB) model of Kim and Rudd (Phys. Rev. A 50, 3954), a formula with no fitted constant, on the binding and kinetic energies of Hartree–Fock orbitals from PySCF 2.15.1. Those are in def2-TZVP. The level with the largest share (96%) of the orbital that ωB97X-D3(BJ)'s ion lacks is moved to ωB97M-V's vertical ionisation energy, as is any that lies above that, and the others keep Hartree–Fock's energies, which are often too deep. The rates depend strongly on those levels, so they're rougher than the peak. It's the total over all the ions that a collision gives, but leaves out excitation followed by autoionisation. Orbitals of like energies are listed together. Atoms beyond Ne have that basis uncontracted, and SBKJC core potentials, after Huo and Kim (Chem. Phys. Lett. 319, 576). Ionisation from those cores is left out.", "on_G₀W₀'s_levels": "The same sum, on ωB97X-D3(BJ)'s orbitals in that basis, with their binding energies from PySCF's G₀W₀ (density-fitted, by analytic continuation), and with no level moved. Each estimates a band of the photoelectron spectrum, without spin–orbit coupling, though beyond about 20 eV a real band often breaks up into satellites. Levels that DFT puts deeper than 40 eV only keep DFT's energies, and are marked so. A level's make-up is Löwdin's, in the free atoms' orbitals. Each spin has levels of its own, which only roughly stand for the ion's multiplets.", "dipole_and_polarisability": "ωB97M-V without its VV10 term, in PySCF, with all electrons in x2c-TZVPPall and diffuse functions. The polarisability is the electronic part alone, from the dipole in small static fields."}, "checks_against_measurements": ["On 13 measured peak cross sections of main-group molecules (etchants, CO2 and halides of Si, Ga, Ge and Sn), BEB on Hartree–Fock's levels is off by a mean of 1.54 Å² (20.6%), and it misses the limits that were set beforehand (20% in values, 50% in their differences, and 85% of those with the right sign). Its mean signed error is -9.8%, and its largest is 3.71 Å². Its differences between related molecules are 38% off, and 10 of the 11 that are clearly not zero have the right sign. On those 13, BEB on G₀W₀'s levels is off by 22.7%, and misses the limits too. On 7 more (alcohols, oxides of nitrogen and C2H2), which are too few to judge, the two are off by 12.5% and 20.6%, or 16.1% and 19.5% with a rough value for SiMe4.", "The rates, and the cross sections away from the peak, aren't checked.", "On 240 measured photoelectron bands up to 20 eV, of 50 small closed-shell molecules with no metal (matched in order), G₀W₀ is off by a mean of 0.24 eV (1.6%) and at most 1.0 eV, which passes the limit of 3% that was set beforehand. On 58 measured first bands of closed shells, many with heavy atoms, G₀W₀ is off by a mean of 0.15 eV (1.3%) and at most 0.5 eV, which passes the limit of 3% that was set beforehand. Radicals' aren't checked.", "On 16 measured polarisabilities (of hydrides, halides, three metallocenes and OsO4), ωB97M-V is off by a mean of 0.31 Å³ (3.6%), which passes the limit of 6% that was set beforehand, as do its trends. It had no case like this one, so this counts as unchecked."], "vertical_ionisation_energy_eV": {"ωB97M-V": 7.15, "PBE0-D3(BJ)": 7.17, "r²SCAN-D4": 7.24, "B2GP-PLYP-D3(BJ)": 7.16, "CCSD(T)": 7.22}, "Hartree–Fock_orbitals_[binding_eV,kinetic_eV,electrons]": [[8.0, 17.7, 1, "moved to the ionisation energy"], [10.5, 27.9, 1], [10.9, 27.5, 2], [11.3, 27.2, 1], [13.3, 27.6, 2], [13.8, 30.8, 2], [14.6, 26.1, 4], [15.0, 25.2, 3], [15.3, 23.9, 3], [16.3, 23.4, 2], [16.8, 20.0, 1], [17.7, 18.5, 1], [22.6, 32.6, 2], [24.9, 32.9, 2], [25.6, 30.1, 2], [27.6, 33.2, 2], [305.1, 435.9, 8]], "BEB_cross_section_Å²": {"8 eV": 0.179, "10 eV": 0.595, "12 eV": 1.2, "15 eV": 2.52, "20 eV": 6.07, "30 eV": 11.0, "50 eV": 14.7, "70 eV": 15.3, "100 eV": 14.6, "200 eV": 11.3, "500 eV": 6.45, "1000 eV": 3.87}, "its_peak": {"eV": 68, "Å²": 15.3}, "BEB_rate_coefficient_for_Maxwellian_electrons_m³_per_s": {"kT = 2 eV": {"value": 7.7e-16, "with_the_methods'_highest_and_lowest_ionisation_energies": [7.3e-16, 7.7e-16]}, "kT = 3 eV": {"value": 4.4e-15, "with_the_methods'_highest_and_lowest_ionisation_energies": [4.3e-15, 4.4e-15]}, "kT = 5 eV": {"value": 2.4e-14, "with_the_methods'_highest_and_lowest_ionisation_energies": [2.3e-14, 2.4e-14]}, "kT = 10 eV": {"value": 1.1e-13, "with_the_methods'_highest_and_lowest_ionisation_energies": [1.1e-13, 1.1e-13]}}, "on_G₀W₀'s_levels": {"G₀W₀_levels_[binding_eV,kinetic_eV,electrons,make-up]": [[7.4, 18.4, 1, "65% Ge 4p"], [10.0, 28.7, 1, "64% C 2p"], [10.3, 28.4, 2, "66% C 2p"], [10.7, 28.0, 1, "69% C 2p"], [12.6, 28.2, 2, "52% C 2p, 46% H 1s"], [13.0, 31.2, 2, "71% C 2p, 25% H 1s"], [13.8, 26.7, 4, "60% C 2p, 38% H 1s"], [14.1, 25.4, 4, "60% C 2p, 34% H 1s"], [14.5, 24.2, 2, "62% C 2p, 29% H 1s"], [15.3, 23.8, 2, "64% C 2p, 30% H 1s"], [15.6, 20.0, 1, "57% C 2p, 25% Ge 4s"], [16.1, 19.4, 1, "51% C 2p, 31% Ge 4s"], [20.2, 33.4, 2, "38% C 2s, 35% H 1s"], [22.0, 33.8, 2, "52% C 2s, 38% H 1s"], [22.5, 30.6, 2, "50% C 2s, 34% H 1s"], [24.0, 33.6, 2, "59% C 2s, 28% H 1s"], [279.2, 435.5, 8, "99% C 1s", "DFT's"]], "BEB_cross_section_Å²": {"8 eV": 0.103, "10 eV": 0.48, "12 eV": 1.25, "15 eV": 3.0, "20 eV": 7.03, "30 eV": 12.5, "50 eV": 16.4, "70 eV": 16.9, "100 eV": 16.0, "200 eV": 12.2, "500 eV": 6.96, "1000 eV": 4.17}, "its_peak": {"eV": 66, "Å²": 16.9}, "BEB_rate_coefficient_for_Maxwellian_electrons_m³_per_s": {"kT = 2 eV": 7.4e-16, "kT = 3 eV": 4.7e-15, "kT = 5 eV": 2.7e-14, "kT = 10 eV": 1.3e-13}, "agreement": "Its first level, at 7.44 eV, is 4% above ωB97M-V's vertical ionisation energy. Its peak is 10% above that on Hartree–Fock's levels, and its rate at kT = 3 eV is 7% above theirs."}, "in_ωB97M-V": {"dipole_moment_D": 0.55, "mean_polarisability_Å³": 13.1}, "atoms_in_ωB97X-D3(BJ)_Å": "Ge 0.000 0.000 0.000; C 0.876 -0.065 -1.758; H 0.136 0.020 -2.567; H 1.584 0.777 -1.844; H 1.435 -1.003 -1.893; C -1.037 1.662 0.141; H -0.363 2.526 0.009; H -1.519 1.745 1.126; H -1.815 1.710 -0.635; C 2.324 -1.229 1.323; C 1.373 -0.035 1.413; H 3.093 -1.203 2.113; H 2.850 -1.253 0.355; H 1.781 -2.183 1.422; H 0.867 -0.006 2.392; H 1.932 0.915 1.325", "run_times": ["ωB97X-D3(BJ) relaxations of a neutral species, with its vibrations, and its single points in four functionals and with spin–orbit coupling, and its ions at that structure, its Hartree–Fock orbitals and its dipole in small fields, in PySCF (16 atoms): 493 s on 8 vCPUs (AMD EPYC).", "ωB97X-D3(BJ) single points of a neutral and its cation, with the neutral's Hartree–Fock orbitals and G0W0 levels, in PySCF (16 atoms): 132 s on 4 vCPUs (Intel Xeon)."]}